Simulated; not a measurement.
{"formula": "Sn2P2S6", "space_group": "Pc", "property": "surface energy and band edges", "of": {"face": "(1 0 -1)", "terminations": ["S, with S at 1.14 Å beneath it as cut", "S, with S at 1.04 Å beneath it as cut"]}, "method": {"name": "r²SCAN on a slab", "program": "dft"}, "notes": ["The cut isn't flat, but goes round some atoms.", "The slab's two sides differ, so its energy and stress are their means, and any pair of numbers is in the order of the terminations.", "The slab is bare and stoichiometric. A learned potential (PET-OMat) chose its cut.", "The values leave out spin–orbit coupling.", "The remaining notes are on the crystal's structure and ground state.", "The gap in r²SCAN is typically 20 to 30% too narrow, by our tests."], "caution": "Some of these results are doubtful; see the notes after them.", "values": {"mean_surface_energy_J_per_m2": null, "ionisation_energy_eV": null, "electron_affinity_eV": null}, "structure": {"cell": {"a": 6.601, "b": 7.577, "c": 11.885, "beta": 123.88}, "sites": [["Sn", "2a", 0, 0.1042, 0], ["Sn", "2a", 0.4599, 0.3623, 0.5175], ["P", "2a", 0.08, 0.3628, 0.6414], ["P", "2a", 0.3289, 0.1435, 0.7708], ["S", "2a", 0.101, 0.0527, 0.2494], ["S", "2a", 0.3121, 0.4507, 0.1524], ["S", "2a", 0.4889, 0.0681, 0.6723], ["S", "2a", 0.5569, 0.2309, 0.9612], ["S", "2a", 0.8575, 0.2513, 0.4562], ["S", "2a", 0.905, 0.4525, 0.726]], "relaxed_in": "r²SCAN", "starting_structure": "a measured one from the Crystallography Open Database", "slab": {"atoms": 60, "thickness_A": 19.8, "surface_cell": {"a": 7.58, "b": 9.87, "gamma": 90.0}}}, "ground_state": {"method": "r²SCAN", "program": "dft", "energy_above_hull_meV_per_atom": 0, "magnetic_order": "none"}, "notes_on_the_results": {"notes": ["As cut, the slab has an electric field inside, from a polar cut or from charge that passes between its sides, and it wasn't relaxed. Another termination of this face needn't have one. Such a field tilts a slab's levels, and makes its energy depend on its thickness. So its figures are unreliable, and none is given as a value.", "The cut breaks 5.4 Sn–S (2.67 to 2.86 Å) bonds per nm², besides 1.3 Sn–S (3.20 Å) contacts, for the two new faces together.", "The remaining notes are on the crystal's structure and ground state.", "Its volume ends 8% larger than in the measured structure from which it began, which is beyond the usual error."], "on_the_method": {"known_error": "None applies, since it gives no value."}}, "run_times": {"this_property": ["The learned potential PET-OMat, first guess at the structure, which DFT may not use (20 atoms): 13 s on 4 vCPUs (AMD EPYC).", "The learned potential PET-OMat, screening and relaxations of candidate slabs, 4 runs (at most 128 atoms): from 2.3 min (1 face) to 6.8 min (13 faces) on 16 vCPUs (AMD EPYC), summing to 14 min.", "r²SCAN relaxation in a fixed cell, 4 runs (cell with vacuum): from 31 s (40 atoms, 6 k-points, 6 steps) to 3.0 min (120 atoms, 4 k-points, 8 steps) on 16 vCPUs (AMD EPYC), summing to 6.0 min.", "r²SCAN single point, 18 runs: from 11 s (40 atoms, 16 k-points) to 4.2 min (60 atoms, 45 k-points, cell with vacuum) on 16 vCPUs (AMD EPYC), summing to 25 min.", "r²SCAN single point, 5 runs: from 17 s (20 atoms, 30 k-points) to 30 s (40 atoms, 4 k-points, cell with vacuum) on 4 vCPUs (AMD EPYC), summing to 1.9 min.", "r²SCAN single point with band energies, 2 runs (cell with vacuum): 90 s (60 atoms, 12 k-points, bands at 17 k-points) and 4.1 min (120 atoms, 4 k-points, bands at 14 k-points) on 16 vCPUs (AMD EPYC).", "r²SCAN single point with band energies, 2 runs (20 atoms, bands at 1 k-point): 13 s (16 k-points) and 17 s (24 k-points) on 4 vCPUs (AMD EPYC).", "HSE06 single point with band energies (20 atoms, 24 k-points, bands at 6 k-points): 40 s on 32 vCPUs (AMD EPYC).", "HSE06 single point, 2 runs (cell with vacuum): 4.1 min (80 atoms, 1 k-point) and 5.7 min (40 atoms, 4 k-points) on 16 vCPUs (AMD EPYC).", "Together these used 17 vCPU-hours.", "These runs were for 6 cuts of its faces together."]}}